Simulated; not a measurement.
{"material": "amorphous Sn₅₀In₁₈Si₁₈Ga₁₄ oxide", "nominal_atomic_percent": {"Ga": 4.93, "In": 6.34, "O": 64.79, "Si": 6.34, "Sn": 17.61}, "how_its_cells_were_made": "The learned potential PET-MAD-S 1.6 cooled 6 melts of about 100 atoms (starting temperature 3200 to 3800 K) at 70 to 84 K/ps, with its pressure corrected to DFT's, to 45% of their starting temperature, and then to 300 K in a few ps. VASP, in r²SCAN+rVV10 without spin, then relaxed each glass's atoms and volume at 0 K. Springs kept the hot anions from pairing. So fast a quench leaves more disorder than a real glass has, and the composition may really crystallise or unmix.", "cells": 6, "density": {"method": "The volume that VASP's r²SCAN+rVV10 gave after the learned potential's quench.", "known_error": "It was 4% from the measured density (root mean square) in 45 oxide glasses and dense films.", "g_per_cm3": 5.76}, "thermal_conductivity": {"method": "Calculated by the harmonic theory of Allen and Feldman, in r²SCAN+rVV10 without spin, by our plane-wave PAW DFT code. That relaxed each cell's atoms again at its volume, to 0.003 eV/Å, and found its force constants by perturbation theory, at 500 eV and Γ. They were interpolated to 4×4×4 wavevectors, with the long-ranged forces of the Born charges. A mode's diffusivity sums its couplings to the others by the heat flux, and we gave that sum's delta function a Gaussian's standard deviation of 1.1 to 1.2 meV, which is four spacings of the lower half of the modes. The modes have Bose–Einstein statistics, and the structure is frozen at every temperature. Anharmonicity, the long free paths of sound waves, any electrons' heat and a film's interfaces are left out.", "known_error": "It usually reads low, and it failed its check on films. For about 55 bulk oxide glasses at room temperature, it gave a median 0.8 of the measured value, and 0.65 to 1.1 for eight in ten. About a quarter of those were measured as diffusivities, which we multiplied by our own heat capacities. For 19 oxide and nitride films the median was 0.8 too, but that range was 0.5 to 1.6, and it predicted the changes between one laboratory's films no better than assuming none. In–Zn and In–Ga–Zn oxides read 0.45 to 0.75, and no oxide of Hf or Zr could be checked. Other temperatures are nearly unchecked, and the cold values can be much lower still, as Si₃N₄'s was at 100 K.", "numerical_tests": "In tests on three to fourteen oxide cells each, other k-points, a higher cutoff or HSE06 moved the value at 300 K by under 2%. Twice the atoms moved Al₂O₃'s by 2%, and SiO₂'s by −1 ± 8%. VASP's force constants, with our own sum, agreed within 3% in two cells.", "at_300_k_w_per_m_k": 0.719, "its_standard_error_over_the_cells": 0.01, "by_cell_at_300_k_w_per_m_k": {"1": 0.721, "2": 0.675, "3": 0.73, "4": 0.762, "5": 0.691, "6": 0.734}, "thermal_diffusivity_at_300_k_mm2_per_s": 0.302, "by_temperature_w_per_m_k": {"100 K": 0.394, "150 K": 0.524, "200 K": 0.613, "250 K": 0.675, "300 K": 0.719, "400 K": 0.773, "500 K": 0.803, "600 K": 0.822}}, "minimum_thermal_conductivity": {"method": "Cahill and Pohl's formula, for comparison, with the speeds of sound from Voigt's averages of VASP's r²SCAN+rVV10 elastic constants. For those a learned potential proposed how the ions follow a strain.", "known_error": "For about 75 oxides and nitrides, the value at 300 K was a median 1.0 times the measured one, and 0.7 to 1.6 for eight in ten. Such cells' Young's moduli average about a fifth under the measured ones, so the speeds are probably a tenth low.", "longitudinal_and_transverse_speeds_km_per_s": [5.2, 2.78], "at_300_k_w_per_m_k": 0.98, "at_high_temperature_w_per_m_k": 1.1}, "thermodynamics": {"method": "Our harmonic sums over the same r²SCAN+rVV10 modes of our DFT code, at constant volume.", "known_error": "They weren't checked against measurements. They leave out anharmonicity, expansion, the glass transition and the configurational entropy.", "heat_capacity_j_per_g_k": {"100 K": 0.169, "150 K": 0.254, "200 K": 0.322, "250 K": 0.374, "300 K": 0.413, "400 K": 0.466, "500 K": 0.497, "600 K": 0.517}, "vibrational_entropy_at_300_k_j_per_k_and_mole_of_atoms": 18.7, "zero_point_energy_mev_per_atom": 74.6}, "vibrations": {"method": "Our sums over the same harmonic r²SCAN+rVV10 modes and Allen–Feldman diffusivities of our DFT code, with the cells pooled. A participation ratio is 1 where all atoms share a mode's energy equally.", "known_error": "They weren't checked against measurements. In four cells of various glasses, VASP's wavenumbers agreed within about 5 cm⁻¹ (root mean square). So small a cell describes the lowest band poorly, and overstates a localised mode's participation ratio.", "columns": ["per cent of the modes", "their mean diffusivity in mm²/s", "per cent of the conductivity at 300 K", "their mean participation ratio at Γ", "per cent of the infrared intensity at Γ, by the Born charges of every cell"], "by_wavenumber_per_cm": {"0 to 100": [8.0, 0.595, 21.6, 0.24, 0.9], "100 to 200": [18.4, 0.398, 32.1, 0.34, 4.9], "200 to 300": [16.7, 0.28, 19.0, 0.38, 11.9], "300 to 400": [12.1, 0.202, 8.9, 0.31, 11.6], "400 to 500": [11.5, 0.205, 7.4, 0.26, 17.8], "500 to 600": [11.2, 0.215, 6.4, 0.25, 15.9], "600 to 700": [8.3, 0.167, 3.0, 0.17, 10.2], "700 to 800": [5.8, 0.101, 1.0, 0.09, 6.9], "800 to 900": [3.0, 0.049, 0.2, 0.05, 5.3], "900 to 1000": [3.2, 0.078, 0.3, 0.06, 8.3], "1000 to 1100": [1.5, 0.071, 0.1, 0.04, 5.4], "1100 to 1200": [0.2, 0.043, 0.0, 0.02, 0.9]}}, "dielectric_response": {"method": "Perturbation theory in r²SCAN+rVV10 by our DFT code, on a shifted 2×2×2 mesh, with the ions' part from the harmonic modes at Γ. One soft mode can dominate that part in a cell, so these are medians over every cell.", "known_error": "These weren't themselves checked against measurements. In 356 oxide cells both constants were a median 2% above those of a method in VASP, whose static constant erred by about 25% against measured oxides. That one was 1.6 to 1.8 times too high for five of nine films with much La or Zr, and only 0.4 to 0.6 of the four highest measured constants, those of Nb₂O₅, SrTa₂O₆, LaLuO₃ and a bismuth borate.", "electronic_dielectric_constant": 3.79, "static_dielectric_constant": 12.3, "mean_born_charges_e": {"Ga": 3.03, "In": 3.42, "O": -1.99, "Si": 3.37, "Sn": 4.01}}, "run_times": ["r²SCAN+rVV10 relaxation, perturbation theory with a field and Allen–Feldman sums in our DFT code, 6 runs (97 to 102 atoms): 538 to 849 s each on 16 vCPUs (AMD EPYC)."]}